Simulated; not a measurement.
{"formula": "V2O5", "space_group": "Pmmn", "property": "point defect", "of": {"defect": "V vacancy"}, "method": {"name": "HSE06 supercell at one k-point, with the atoms relaxed from where r²SCAN+rVV10 left them after a search in PBEsol, and corrected for its size", "program": "VASP 6.6.1, with our DFT code for the band gap and the permittivities, and pydefect 0.10.1 for the correction", "known_error": "This sort of defect wasn't checked systematically, but donors' levels deeper than 0.1 eV were 0.3 eV from measured ones on average, and anion vacancies' 0.5 eV; those tests had no relaxation in the hybrid."}, "notes": ["Charges from +3 to −5 were calculated, in a supercell of 112 atoms whose images lie 11.0 Å apart. There, at one mean-value k-point, away from Γ, VASP relaxed 69 defect structures with PBEsol, and then, with r²SCAN+rVV10, the best at each charge that the defect held. A relaxation stops, often at its first step in the second functional, once it is predicted to gain under 4 meV more in the first or 8 meV in the second, and that gain is counted. One that runs out of steps may have up to 50 meV left. The size correction (after Kumagai and Oba) uses a static permittivity of 5 to 27 by axis.", "Each charge's spin was chosen at a k-point that splits degenerate levels, and in PBEsol unless another came close there, so a higher one may be the true one. Only the nearest neighbours are listed, so longer bonds may be left out.", "In such a compound of V, HSE06's gap may be too wide as well as too narrow, and the levels' depths err with it.", "The remaining notes are on the crystal's structure and ground state.", "A real form can lie above another if it is made at high pressure or temperature. DFT can also misrank two forms, as r²SCAN puts rutile above anatase, and hcp Co above bcc.", "In our tests on thirteen oxides of pentavalent V, the gap in r²SCAN was from 13% narrower than the measured one to 30% wider, and more often wider."], "caution": "Some of these results are doubtful; see the notes after them.", "values": {"host_band_gap_eV": 3.37}, "structure": {"origin_choice": 2, "cell": {"a": 3.535, "b": 11.564, "c": 4.222}, "sites": [["V", "4e", 0.25, 0.1018, 0.1118], ["O", "2a", 0.25, 0.25, 1.0064], ["O", "4e", 0.25, 0.1032, 0.4852], ["O", "4e", 0.25, 0.5687, 0.9962]], "relaxed_in": "r²SCAN+rVV10", "starting_structure": "a calculated one from the Materials Project"}, "ground_state": {"method": "r²SCAN+rVV10", "program": "our DFT code", "energy_above_hull_meV_per_atom": 13, "magnetic_order": "none"}, "notes_on_the_results": {"notes": ["VASP then relaxed the perfect cell and nine of the defect's structures in HSE06, on the same lattice but without dispersion forces. The perfect cell's atoms moved by up to 0.03 Å, which gained 0.65 eV, and the defect's structures were given the same moves beforehand. The valence-band top is the perfect cell's highest level, moved by r²SCAN's step from its k-point to the true top. The gap of 3.37 eV is HSE06's by our DFT code on r²SCAN's structure, plus the 0.11 eV by which relaxing widened it at the cell's k-point.", "The study in r²SCAN has these doubts. The closed shell at a charge of +1 came out unstable beside a stable open one, from whose structure it wasn't started. So a lower form or spin of it may have been missed, and its energy and levels aren't settled. That charge may be the lowest in mid-gap, so the energy there isn't settled. The hybrid started only from its structures, so a level beside a charge of +1 isn't settled here either.", "With r²SCAN+rVV10, VASP also ran the states that are stable or nearly so in a larger supercell, of 224 atoms whose images lie 14.3 Å apart, but not every run there finished and came to rest. So they all keep the first cell's energies.", "As the Fermi level rises through the gap, the defect's charge seems to go from +2 to 0, then −1, then −2. (+2/0) isn't settled, and came out 1.19 eV above the valence-band top and 2.18 eV below the conduction-band bottom. It takes more than one electron at once, but there the charge +1 lies 0.05 eV higher, so near that a negative U isn't shown. (0/−1) lies 1.44 eV above the valence-band top and 1.93 eV below the conduction-band bottom. (−1/−2) lies 2.60 eV above the valence-band top and 0.77 eV below the conduction-band bottom.", "Counting from the valence-band top, the study from r²SCAN+rVV10's energies, in HSE06's gap of 3.26 eV on r²SCAN's structure, has (+3/+2) at 0.22 eV; (+2/0) at 1.10 eV; (0/−1) at 1.31 eV; (−1/−2) at 2.61 eV. Not all of that study's levels are settled.", "At a charge of −2, with one unpaired electron and 93% of the atoms' spin on one V and two O, one O atom nearby moves 1.1 Å, and then has 1 O at 1.21 Å. At a charge of −1, with two unpaired electrons and 96% of the atoms' spin on two O, one O atom nearby moves 1.1 Å, and then has 1 O at 1.21 Å. At a charge of 0, with one unpaired electron and 88% of the atoms' spin on two O, one O atom nearby moves 1.8 Å, into the empty site, and then has 2 O at 1.29 to 1.40 Å. At a charge of +2, with one unpaired electron and 85% of the atoms' spin on two O, one O atom nearby moves 2.0 Å towards the site, and then has 1 O at 1.28 Å, while one other O atom moves 1.4 Å, and 4 atoms have between them formed 3 O–O bonds of 1.28 to 1.44 Å.", "At a charge of +1 it can rearrange, but the best such structure that was found misses being stable by 0.05 eV where it comes nearest: one O atom nearby moves 1.4 Å towards the site, and then has 2 O at 1.34 to 1.45 Å, while 2 other O atoms move 0.8 to 1.2 Å towards the site, and 4 atoms have between them formed 3 O–O bonds of 1.34 to 1.46 Å.", "The defect's own relaxation in HSE06 gained 0.25 eV at +3, 0.18 eV at +2, 0.15 eV at +1, 0.06 eV at 0, 0.09 eV at −1, 0.23 eV at −2, 0.16 eV at −3, 0.11 eV at −4 and 0.11 eV at −5.", "At a charge of 0 the defect can capture an electron from the conduction-band bottom, which frees 1.93 eV. Its luminescence isn't settled, since with the atoms held the charge of −1 didn't stay on the defect, so these numbers are only for information. The atoms then move, by 7.3 amu^½ Å in mass-weighted distance, and give 1.93 eV to phonons, so the emission peaks at 0.00 eV. Of that relaxation, 0.13 eV is the correction for the cell's size, mostly for the ions' polarisation beyond it. The motion and its forces are only those within the cell. By the forces that set off that motion, the phonons' mean energy is 34 meV, and so the Huang–Rhys factor is 57. That makes the band 0.60 eV wide at half its height in the cold, and 0.79 eV at 300 K. The two states' parabolas cross 0.00 eV up, which is the classical barrier to capture without light. Any error in HSE06's gap passes into these energies.", "At a charge of −3 or above, the vacancy's holes can bond the anions around it in many ways. So further starting structures brought those anions together, or moved one towards the empty site. The most promising new structures, if any, were also relaxed in r²SCAN+rVV10, and count where it finds them clearly lower. A still lower one isn't ruled out. Not every starting structure settled in the search for a distortion that traps a hole at a charge of −3, so a lower state at a charge of −2 may have been missed.", "The remaining notes are on the crystal's structure and ground state.", "The crystal's relaxation moved far from the starting structure.", "The crystal lies 13 meV per atom above another structure of this formula, one from our own calculations in space group P4/n."]}, "run_times": {"this_property": ["Our DFT code, r²SCAN single point, 2 runs (14 atoms): 8 s (48 k-points) and 14 s (224 k-points) on 4 vCPUs (AMD EPYC).", "Our DFT code, r²SCAN single point with band energies (14 atoms, 48 k-points, bands at 97 k-points): 6 s on 16 vCPUs (AMD EPYC).", "Our DFT code, r²SCAN single point with band energies, 3 runs (14 atoms): from 8 s (48 k-points, bands at 8 k-points) to 13 s (120 k-points, bands at 4 k-points) on 4 vCPUs (AMD EPYC), summing to 31 s.", "Our DFT code, HSE06 single point with band energies (14 atoms, 64 k-points, bands at 3 k-points): 50 s on 16 vCPUs (AMD EPYC).", "Our DFT code, r²SCAN DFPT Γ-point phonons, permittivity and Born charges with their ground state (14 atoms, 100 k-points, further k-points of its own for the field's response): 26 s on 16 vCPUs (AMD EPYC).", "pydefect, finite-size charge corrections, 90 runs: 2 to 4 s each on 4 vCPUs, summing to 4.2 min.", "Its runs, timed or not, include those on the perfect crystal, and the semilocal search for the defect's structures."]}}